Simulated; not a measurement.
{"formula": "Fe6RhSi", "space_group": "P4/mmm", "property": "Bader charges", "method": {"name": "r²SCAN, with Bader's analysis of the density", "program": "our DFT code", "known_error": "In our tests on over 100 crystals, our DFT code's and VASP's mean charges of an element differed by 0.01 e in the median, and by about 0.3 e at most, in perchlorates, where our DFT code's match a calculation with all the electrons."}, "notes": ["Sites are numbered by element in the order of the structure's list, and are given only where an element's atoms differ by 0.05 e or more.", "A Bader charge is not an oxidation state: in a salt it's usually smaller, and in an alloy it also counts how the atoms share the space.", "Our own script averages the atoms' charges, and gives any maximum of the density on a bond between two like atoms of a non-metal or metalloid to those atoms.", "Electrons between the atoms, as in an electride, count as an atom's unless the density has a maximum there.", "The remaining notes are on the crystal's structure and ground state.", "r²SCAN puts the magnetic metals Cr, Fe and Co too low in energy beside many of their compounds, so one that has been made can seem unstable, most of all where that element is among its competing phases.", "r²SCAN can give a metal moments that are too large, or that the real one lacks, and can choose the wrong order."], "caution": "The crystal's structure or ground state is in some doubt; see the notes after the results.", "structure": {"cell": {"a": 4.062, "c": 5.858}, "sites": [["Fe", "1a", 0, 0, 0], ["Fe", "1d", 0.5, 0.5, 0.5], ["Fe", "4i", 0, 0.5, 0.2464], ["Rh", "1b", 0, 0, 0.5], ["Si", "1c", 0.5, 0.5, 0]], "relaxed_in": "r²SCAN", "starting_structure": "a calculated one from the Open Quantum Materials Database"}, "values": {"mean_charges_e": {"Fe": 0.19, "Rh": -0.81, "Si": -0.33}, "charges_of_unlike_sites_e": {"Fe1": 0.12, "Fe2": 0.17, "Fe3": 0.22}, "mean_basin_volumes_Å3": {"Fe": 11.1, "Rh": 16.1, "Si": 14.1}}, "ground_state": {"method": "r²SCAN", "program": "our DFT code", "energy_above_hull_meV_per_atom": 106, "magnetic_order": "ferromagnetic"}, "notes_on_the_results": {"notes": ["The remaining notes are on the crystal's structure and ground state.", "The ground state leaves out spin–orbit coupling, which is strong on Rh, and can change or remove the moments, and with them the order and any gap."]}, "run_times": {"this_property": ["Our DFT code, r²SCAN single point with Bader charges (8 atoms, 864 k-points, spin-polarised): 54 s on 4 vCPUs (AMD EPYC)."]}}